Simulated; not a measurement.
{"formula": "C8H14ClGaN6S2", "space_group": "P-1", "property": "point defect", "of": {"defect": "O on Cl's site"}, "method": {"name": "DD-RSH-CAM supercell at one k-point, with the atoms held where r²SCAN+rVV10 left them after a search in PBEsol, and corrected for its size", "program": "VASP 6.6.1, with our DFT code for the band gap and the permittivities, and pydefect 0.10.1 for the correction", "known_error": "Four deep acceptors' levels were 0.4 to 1.2 eV deeper than measured."}, "notes": ["Charges from +1 to −1 were calculated, in a supercell of 192 atoms whose images lie 13.2 Å apart. There, at one mean-value k-point, away from Γ, VASP relaxed eight defect structures with PBEsol, and then, with r²SCAN+rVV10, the best at each charge that the defect held. A relaxation stops, often at its first step in the second functional, once it is predicted to gain under 4 meV more in the first or 8 meV in the second, and that gain is counted. One that runs out of steps may have up to 50 meV left. The size correction (after Kumagai and Oba) uses a static permittivity of 3.3 to 5.5 by axis.", "Only the nearest neighbours are listed, so longer bonds may be left out."], "caution": "Some of these results are doubtful; see the notes after them.", "structure": {"cell": {"a": 7.432, "b": 8.3, "c": 12.78, "alpha": 71.93, "beta": 87.4, "gamma": 63.33}, "sites": [["Ga", "2i", 0.0586, 0.1718, 0.1995], ["C", "2i", 0.0292, 0.8267, 0.2345], ["C", "2i", 0.0585, 0.3017, 0.7665], ["C", "2i", 0.2068, 0.7694, 0.3089], ["C", "2i", 0.2396, 0.7585, 0.9803], ["C", "2i", 0.237, 0.1644, 0.5373], ["C", "2i", 0.3285, 0.5693, 0.3809], ["C", "2i", 0.4687, 0.0165, 0.3213], ["C", "2i", 0.4913, 0.7768, 0.0878], ["N", "2i", 0.0433, 1.0002, 0.8347], ["N", "2i", 0.1962, 0.9326, 0.913], ["N", "2i", 0.2557, 0.9044, 0.3017], ["N", "2i", 0.3672, 0.9997, 0.6288], ["N", "2i", 0.3829, 0.6809, 0.0655], ["N", "2i", 0.4246, 0.8716, 0.357], ["H", "2i", 0.0151, 0.561, 0.2983], ["H", "2i", 0.0483, 0.325, 0.8468], ["H", "2i", 0.123, 0.1344, 0.509], ["H", "2i", 0.1629, 0.2917, 0.5626], ["H", "2i", 0.2199, 0.2324, 0.7572], ["H", "2i", 0.2653, 0.5416, 0.4598], ["H", "2i", 0.3238, 0.1934, 0.4693], ["H", "2i", 0.3288, 0.8921, 0.6574], ["H", "2i", 0.3307, 0.4693, 0.3414], ["H", "2i", 0.3847, 0.9179, 0.0907], ["H", "2i", 0.4176, 0.3101, 0.8326], ["H", "2i", 0.4258, 0.5439, 0.1117], ["H", "2i", 0.41, 0.2062, 0.9762], ["H", "2i", 0.4825, 0.543, 0.399], ["S", "2i", 0.1228, 0.6208, 0.97], ["S", "2i", 0.3332, 0.229, 0.2114], ["Cl", "2i", 0.1532, 0.7201, 0.6782]], "relaxed_in": "r²SCAN+rVV10", "starting_structure": "a measured one from the Crystallography Open Database"}, "values": {"host_band_gap_eV": 3.53, "stable_charges": [0, -1], "transition_levels": [{"charges": "0/-1", "above_valence_band_eV": null, "below_conduction_band_eV": null}]}, "ground_state": {"method": "r²SCAN+rVV10", "program": "our DFT code", "energy_above_hull_meV_per_atom": 221, "magnetic_order": "none"}, "notes_on_the_results": {"notes": ["VASP then ran DD-RSH-CAM on three of the defect's structures and on the perfect cell, with the atoms held. Those are the states that were stable in r²SCAN or might become so, and the hybrid hasn't tested any other charge. The valence-band top is the perfect cell's highest level, moved by r²SCAN's step from its k-point to the true top, and the gap of 3.5 eV is DD-RSH-CAM's by our DFT code. DD-RSH-CAM's share of exact exchange falls from 100% at short range to 29% at long range, which is the inverse of the crystal's electronic permittivity, and is half way between at 0.4 Å.", "A carrier that is widely spread in r²SCAN isn't shown to be localised in the hybrid. In so small a cell its exchange with itself and the size correction then make its level too deep, so that isn't settled. In our tests such acceptors came out 0.15 to 0.35 eV deeper than measured.", "As the Fermi level rises through the gap, the defect's charge goes from 0 to −1. (0/−1) isn't settled, and came out 1.93 eV above the valence-band top and 1.60 eV below the conduction-band bottom. No positive state was found to be stable in the gap (though the crossing (+1/0) lies only 0.33 eV inside the valence band).", "Counting from the valence-band top, the study from r²SCAN+rVV10's energies, in HSE06's gap of 2.3 eV, has (0/−1) at 0.72 eV. That puts (0/−1) 1.56 eV below HSE06's conduction-band bottom.", "At a charge of −1, it has 1 H at 0.99 Å and 1 Ga at 1.82 Å, where Cl had 1 Ga at 2.26 Å and 1 H at 2.28 Å, and lies 0.3 Å off the site, and one H atom has moved 1.1 Å towards the defect's site. At a charge of 0, with one unpaired electron and 57% of the atoms' spin on three N and one C, it has 1 H at 0.98 Å and 1 Ga at 1.83 Å, where Cl had 1 Ga at 2.26 Å and 1 H at 2.28 Å, and one H atom has moved 1.2 Å towards the defect's site.", "At a charge of +1, DD-RSH-CAM leaves a force of 1.8 eV/Å, net of any in the perfect cell, on an atom of a localised state that misses being stable by 0.33 eV, so that state might gain up to some tenths of an eV by relaxing.", "The remaining notes are on the crystal's structure and ground state.", "Its volume ends 5% smaller than in the measured structure from which it began. The calculation leaves out thermal and zero-point expansion.", "In our tests on crystals of molecules, so narrow a gap in r²SCAN+rVV10 was typically 25 to 40% narrower than HSE06's, which may itself be too narrow."]}, "run_times": {"this_property": ["Our DFT code, r²SCAN DFPT permittivity and Born charges with their ground state (64 atoms, 24 k-points, further k-points of its own for the field's response): 82 s on 16 vCPUs (Intel Xeon).", "Our DFT code, RPA@r²SCAN dielectric matrix at one q-point with its ground state (64 atoms, 2 k-points, 2,777 empty bands, 100 eV screening cutoff): 5.2 min on 16 vCPUs (Intel Xeon).", "Our DFT code, DD-RSH-CAM single point (64 atoms, 18 k-points): 5.0 min on 32 vCPUs (Intel Xeon).", "Our DFT code, DD-RSH-CAM's screened stand-in single point with band energies (64 atoms, 18 k-points, bands at 3 k-points): 7.3 min on 32 vCPUs (Intel Xeon).", "Our DFT code, r²SCAN single point, 2 runs (64 atoms): 10 s (18 k-points) and 33 s (75 k-points) on 16 vCPUs (Intel Xeon).", "Our DFT code, r²SCAN single point with band energies, 3 runs (64 atoms): from 30 s (18 k-points, bands at 38 k-points) to 63 s (18 k-points, bands at 95 k-points) on 16 vCPUs (Intel Xeon), summing to 2.2 min.", "Our DFT code, HSE06 single point with band energies (64 atoms, 18 k-points, bands at 2 k-points): 6.1 min on 32 vCPUs (Intel Xeon).", "Our DFT code, r²SCAN DFPT Γ-point phonons, permittivity and Born charges with their ground state (64 atoms, 24 k-points, further k-points of its own for the field's response): 3.7 min on 16 vCPUs (AMD EPYC).", "pydefect, finite-size charge corrections, 14 runs: 2 to 4 s each on 4 vCPUs (AMD EPYC), summing to 36 s.", "Its runs, timed or not, include those on the perfect crystal, and the semilocal search for the defect's structures."]}}